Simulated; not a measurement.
{"formula": "Al5P3Se3", "space_group": "Pmm2", "property": "dielectric response", "method": {"name": "r²SCAN perturbation theory, at 0 K", "program": "dft", "known_error": "In our tests against measurements, in r²SCAN, electronic permittivities of main-group and closed-shell compounds were typically 4% too high (65 crystals), and static ones under 20 were 4% off (85, mostly measured at room temperature)."}, "notes": ["In our tests on crystals that have gaps under 1.5 eV and no Pb or Bi, the electronic permittivity was up to 40% off.", "The indices and the reflectance, at normal incidence, hold well below the gap and above the vibrations, and the polarisability is by Clausius and Mossotti's relation. A single permittivity is a mean over directions, and the single index and the reflectance follow from the mean electronic permittivity. The principal indices are listed lowest first, and the birefringence is their spread.", "Tensors have x along a and y in the plane of a and b, and a Born tensor is that of the atom at its site's listed position, with a row for each direction of the field. An element's sites are numbered in the structure's order.", "The listed frequencies are harmonic, at Γ and transverse, with each degenerate set given once. Stability away from Γ wasn't calculated.", "The static permittivity is for a cell that keeps its shape, so it leaves out any part from a piezoelectric strain.", "The remaining notes are on the crystal's structure and ground state.", "The gap in r²SCAN is typically 20 to 30% too narrow, by our tests."], "caution": "Some of these results are doubtful; see the notes after them.", "values": {"static_permittivity": 8.84, "electronic_permittivity": 6.38, "ionic_permittivity": 2.47, "refractive_index": 2.53, "principal_refractive_indices": [2.523, 2.526, 2.526], "birefringence": 0.003, "reflectance_below_the_gap": 0.187, "electronic_polarisability_Å3_per_formula_unit": 38.0, "static_permittivity_tensor": [[9.54, 0, 0], [0, 8.56, 0], [0, 0, 8.43]], "electronic_permittivity_tensor": [[6.38, 0, 0], [0, 6.38, 0], [0, 0, 6.37]], "born_charges_e": [{"site": "Al1", "mean": 2.15, "tensor": [[2.24, 0, 0], [0, 2.0, 0], [0, 0, 2.22]]}, {"site": "Al2", "mean": 2.52, "tensor": [[2.59, 0, 0], [0, 2.87, 0.57], [0, -0.51, 2.11]]}, {"site": "Al3", "mean": 2.27, "tensor": [[2.27, 0, 0], [0, 2.09, -0.09], [0, 0.02, 2.46]]}, {"site": "P1", "mean": -2.13, "tensor": [[-2.22, 0, 0], [0, -1.87, 0], [0, 0, -2.29]]}, {"site": "P2", "mean": -2.14, "tensor": [[-2.19, 0, 0], [0, -2.08, 0], [0, 0.12, -2.16]]}, {"site": "Se1", "mean": -1.78, "tensor": [[-0.94, 0, 0], [0, -3.09, 0], [0, 0, -1.31]]}, {"site": "Se2", "mean": -1.77, "tensor": [[-2.22, 0, 0], [0, -1.39, -0.71], [0, -0.46, -1.71]]}], "infrared_active_frequencies_cm-1": [57, 80, 100, 114, 121, 124, 152, 169, 176, 190, 233, 266, 291, 310, 356, 385, 386, 396, 405, 410, 419, 424, 433, 433, 452, 460], "permittivity_that_each_adds": [0.23, 0.01, 0.01, 0.0, 0.07, 0.03, 0.0, 0.0, 0.03, 0.0, 0.04, 0.0, 0.42, 0.04, 0.12, 0.02, 0.03, 0.07, 0.4, 0.0, 0.16, 0.0, 0.26, 0.39, 0.02, 0.12], "other_optical_frequencies_cm-1": [62, 137, 294, 422], "highest_polar_longitudinal_frequency_cm-1": 486}, "structure": {"cell": {"a": 3.866, "b": 11.598, "c": 5.53}, "sites": [["Al", "1a", 0, 0, 0], ["Al", "2g", 0, 0.3379, 0.0051], ["Al", "2h", 0.5, 0.1642, 0.4965], ["P", "1c", 0.5, 0, 0.7499], ["P", "2g", 0, 0.1679, 0.2482], ["Se", "1b", 0, 0.5, 0.2512], ["Se", "2h", 0.5, 0.3387, 0.7344]], "relaxed_in": "r²SCAN", "starting_structure": "a calculated one, made by putting other elements into a structure from the Materials Project or the Crystallography Open Database and relaxing it with the learned potential PET-OMat"}, "ground_state": {"method": "r²SCAN", "program": "dft", "energy_above_hull_meV_per_atom": 5, "magnetic_order": "none"}, "notes_on_the_results": {"notes": ["The k-mesh may be coarse for the vibrations. It wasn't refined further, since a small error in their forces would change the static permittivity by under 4%.", "The least direct gap is only 1.33 eV in r²SCAN, whose gaps are usually too narrow, so the electronic permittivity and the figures that grow with it may be too large. In our tests r²SCAN's ε∞ was 7% above measurement in GaAs, but 29% in Cu₂O, whose band edge has d states.", "Of the 2.47 that the ions add to the mean permittivity, 0.42 comes from the vibration at 291 cm⁻¹ (kinetic energy 73% Al and 26% Se), 0.40 from that at 405 cm⁻¹ (67% Al, 20% P and 13% Se) and 0.39 from that at 433 cm⁻¹ (53% Al and 47% P). The lowest vibration that adds 0.1 or more is at 57 cm⁻¹ (86% Se), and adds 0.23. The polar vibrations' mean frequency, weighted by what each adds and taken over inverse squares, is 161 cm⁻¹.", "The lowest optical vibration's kinetic energy is 86% Se, and the highest one's 54% Al and 44% P."]}, "run_times": {"this_property": ["r²SCAN DFPT Γ-point phonons, permittivity and Born charges with their ground state (11 atoms, 100 k-points, further k-points of its own for the field's response): 54 s on 16 vCPUs (AMD EPYC)."]}}